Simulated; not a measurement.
{"formula": "C12H23Al2NO", "space_group": "P-1", "property": "band gap", "method": {"name": "HSE06, without phonons or spin–orbit coupling, but for the values that name the coupling", "program": "dft", "known_error": "In our tests on crystals of molecules or rare-gas atoms, HSE06's gap was 2 to 4.6 eV narrower than our G₀W₀'s and 3.8 narrower than one measured band gap, though 0.3 above one edge of absorption."}, "notes": ["HSE06's band edges were sought on its k-mesh, at points where the ground state's bands lie at or near their edges, and where its own levels pointed to a narrower gap. So a place that symmetry doesn't fix is usually taken from those bands, and is only rough.", "Coordinates of k are in the reciprocal axes of the conventional cell."], "values": {"band_gap_eV": 5.03, "gap_type": "indirect, but nearly direct", "valence_top_at": "near k = (0.06, 0.21, −0.08)", "conduction_bottom_at": "zone-boundary point k = (0, 0.5, 0)", "least_direct_gap_eV": 5.05, "least_direct_gap_at": "near k = (0.06, 0.21, 0)", "band_gap_with_spin_orbit_eV": 5.03}, "structure": {"cell": {"a": 7.2, "b": 9.988, "c": 10.264, "alpha": 103.51, "beta": 96.16, "gamma": 97.33}, "sites": [["N", "2i", 0.0787, 0.4221, 0.3971], ["H", "2i", 0.0651, 0.2276, 0.5386], ["H", "2i", 0.0498, 0.5112, 0.1315], ["H", "2i", 0.1039, 0.4703, 0.3218], ["H", "2i", 0.131, 0.0891, 0.8965], ["H", "2i", 0.1338, 0.1755, 0.7658], ["H", "2i", 0.1598, -0.0067, 0.4691], ["H", "2i", 0.2365, 0.2656, 0.9312], ["H", "2i", 0.1837, 0.7129, 0.8431], ["H", "2i", 0.219, 0.4097, 0.7451], ["H", "2i", 0.2308, 0.3209, 0.1766], ["H", "2i", 0.2106, 0.8934, 0.9112], ["H", "2i", 0.2691, 0.5936, 0.2318], ["H", "2i", 0.2519, 0.7522, 0.437], ["H", "2i", 0.2983, 0.8213, 0.6139], ["H", "2i", 0.2597, 0.5193, 0.058], ["H", "2i", 0.3256, 0.0875, 0.1087], ["H", "2i", 0.4047, 0.5507, 0.779], ["H", "2i", 0.4043, 0.4025, 0.6466], ["H", "2i", 0.3939, 0.7989, 0.9465], ["H", "2i", 0.4346, 0.0468, 0.7919], ["H", "2i", 0.4609, 0.7292, 0.5299], ["H", "2i", 0.4553, 0.0768, 0.6277], ["H", "2i", 0.4914, 0.2205, 0.774], ["Al", "2i", 0.1303, 0.7554, 0.092], ["Al", "2i", 0.1854, 0.561, 0.5698], ["C", "2i", 0.1164, 0.1888, 0.8727], ["C", "2i", 0.1215, 0.1972, 0.4443], ["C", "2i", 0.1392, 0.2897, 0.3613], ["C", "2i", 0.1747, 0.0663, 0.4063], ["C", "2i", 0.1835, 0.5782, 0.133], ["C", "2i", 0.2157, 0.2496, 0.2413], ["C", "2i", 0.2462, 0.0287, 0.2855], ["C", "2i", 0.2401, 0.796, 0.9343], ["C", "2i", 0.2691, 0.1191, 0.2028], ["C", "2i", 0.3134, 0.472, 0.6972], ["C", "2i", 0.3095, 0.7314, 0.532], ["C", "2i", 0.4927, 0.8878, 0.2643], ["O", "2i", 0.2913, 0.8933, 0.245]], "relaxed_in": "r²SCAN+rVV10", "starting_structure": "a measured one from the Crystallography Open Database"}, "ground_state": {"method": "r²SCAN+rVV10", "program": "dft", "energy_above_hull_meV_per_atom": 229, "band_gap_eV": 4.19, "magnetic_order": "none"}, "notes_on_the_results": {"notes": ["At their nearest, the two edges' k-points lie 0.21 Å⁻¹ apart.", "Spin–orbit coupling doesn't change the gap in r²SCAN on this structure, and so is taken not to change HSE06's.", "The remaining notes are on the crystal's structure and ground state.", "Its volume ends 7% smaller than in the measured structure from which it began. The calculation leaves out thermal and zero-point expansion."]}, "run_times": {"this_property": ["HSE06 single point with band energies (78 atoms, 12 k-points, bands at 8 k-points): 29 s on 32 vCPUs (Intel Xeon).", "r²SCAN single point, 2 runs (78 atoms): 21 s (18 k-points) and 26 s (60 k-points) on 16 vCPUs (Intel Xeon).", "r²SCAN single point with band energies, 2 runs (78 atoms, 18 k-points): 41 s (bands at 39 k-points) and 50 s (bands at 77 k-points) on 16 vCPUs (Intel Xeon).", "r²SCAN+SOC single point with band energies (78 atoms, 18 k-points, with a search for the band edges over many further k-points): 53 s on 16 vCPUs (Intel Xeon).", "Together these used 66 vCPU-minutes.", "Of these, the runs added for a study of the band edges with spin–orbit coupling (methods run: r²SCAN, r²SCAN+SOC) used 51 vCPU-minutes.", "A calculation may also rest on runs that weren't added for it."]}}